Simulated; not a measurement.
{"formula": "ScMgPd", "space_group": "Cmcm", "property": "electric field gradients and quadrupole couplings", "method": {"name": "r²SCAN", "program": "our DFT code", "known_error": "In our tests on 74 crystals, 83 quadrupole couplings of various elements lay typically 10% from the measured ones, and within 25% four times in five, though small ones can be far off."}, "notes": ["The gradients are for atoms at rest. Vzz is the tensor's principal value of largest size. A coupling is the size of eQVzz/h, for the isotope's tabulated quadrupole moment Q (Stone, IAEA, INDC(NDS)-0833, 2021).", "The gradient at Pd is what is left of large parts that cancel. In our repeats of gradients over 0.3 × 10²¹ V/m² that passed our other checks, our DFT code's and VASP's sizes differed by over a quarter at 3 of 36 sites of Pd and 12 of 55 of Pt."], "caution": "Some of these results are doubtful; see the notes after them.", "values": {"sites": {"Sc": {"Vzz_1e21_V_per_m2": 1.1, "asymmetry": 0.87, "Vzz_axis": "along a", "isotope": "45Sc", "quadrupole_coupling_size_MHz": 5.83, "highest_NQR_line_MHz": 1.15}, "Mg": {"Vzz_1e21_V_per_m2": 2.09, "asymmetry": 0.23, "isotope": "25Mg", "quadrupole_coupling_size_MHz": 10.1, "highest_NQR_line_MHz": 2.99}, "Pd": {"Vzz_1e21_V_per_m2": 2.71, "asymmetry": 0.11, "isotope": "105Pd", "quadrupole_coupling_size_MHz": 43.2, "highest_NQR_line_MHz": 12.9}}}, "structure": {"cell": {"a": 4.393, "b": 9.184, "c": 5.641}, "sites": [["Sc", "4c", 0, 0.2999, 0.25], ["Mg", "4a", 0, 0, 0], ["Pd", "4c", 0, 0.6085, 0.25]], "relaxed_in": "r²SCAN", "starting_structure": "a guess, made by putting other elements into another crystal's structure, and relaxing or resizing it with learned potentials"}, "ground_state": {"method": "r²SCAN", "program": "our DFT code", "energy_above_hull_meV_per_atom": 2, "magnetic_order": "none"}, "notes_on_the_results": {"notes": ["At Mg and Pd, a coarser mesh of k-points may change the gradient by up to a quarter, or by 0.04 × 10²¹ V/m² where it is small.", "Where the asymmetry is near 1, Vzz's sign and axis say little."]}, "run_times": {"this_property": ["Our DFT code, r²SCAN single point with electric field gradients (6 atoms, 3,600 k-points): 8 s on 16 vCPUs (AMD EPYC).", "Our DFT code, r²SCAN single point with electric field gradients (6 atoms, 1,620 k-points): 27 s on 4 vCPUs (AMD EPYC).", "Together these used 3.9 vCPU-minutes."]}}